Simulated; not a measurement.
{"formula": "LaNi2", "space_group": "P6/mmm", "property": "Bader charges", "method": {"name": "r²SCAN, with Bader's analysis of the density", "program": "our DFT code", "known_error": "In our tests on over 100 crystals, our DFT code's and VASP's mean charges of an element differed by 0.01 e in the median, and by about 0.3 e at most, in perchlorates, where our DFT code's match a calculation with all the electrons."}, "notes": ["A Bader charge is not an oxidation state: in a salt it's usually smaller, and in an alloy it also counts how the atoms share the space.", "Our own script averages the atoms' charges, and gives any maximum of the density on a bond between two like atoms of a non-metal or metalloid to those atoms.", "Electrons between the atoms, as in an electride, count as an atom's unless the density has a maximum there."], "caution": "The crystal's structure or ground state is in some doubt; see the notes after the results.", "values": {"mean_charges_e": {"La": 1.43, "Ni": -0.71}, "mean_basin_volumes_Å3": {"La": 21.8, "Ni": 17.8}}, "structure": {"cell": {"a": 4.043, "c": 4.057}, "sites": [["La", "1a", 0, 0, 0], ["Ni", "2d", "1/3", "2/3", 0.5]], "relaxed_in": "r²SCAN", "starting_structure": "a calculated one from the Alexandria database"}, "ground_state": {"method": "r²SCAN", "program": "our DFT code", "energy_above_hull_meV_per_atom": 13, "magnetic_order": "antiferromagnetic"}, "notes_on_the_results": {"notes": ["The remaining notes are on the crystal's structure and ground state.", "DFT often gives a metal weak moments that the real one lacks, so this one's may not be real."]}, "run_times": {"this_property": ["Our DFT code, r²SCAN single point with Bader charges (6 atoms, 2,312 k-points, spin-polarised): 20 s on 16 vCPUs (AMD EPYC)."]}}